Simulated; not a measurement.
{"formula": "Sc2MnZn3", "space_group": "P6_3/mmc", "property": "relaxed structure and formation energy", "method": {"name": "r²SCAN", "program": "dft", "known_error": "On magnetic metals in our tests, it missed measured formation enthalpies by 0.08 eV per atom and volumes by 2% on average. Its competing phases and elements may have used any of our builds. Put on one zero, their energies agreed within 0.13 meV per atom in nine of ten, but about one magnetic run in fifty ended in another state."}, "notes": ["A learned potential took the relaxation's first steps, and DFT finished it. No distortion of lower symmetry was looked for, except any that an order of spins or orbitals brings, so the crystal may be unstable against one.", "The hull is built from a list of measured and predicted phases of these elements, in the same method. Most of those were relaxed by a learned potential and then loosely by DFT, which in a few left the potential's cell as it was.", "In our tests the cohesive energies of 22 transition metals missed by 0.4 eV per atom on average, and a compound carries its elements' errors in proportion.", "The states at the Fermi level are averaged over about 0.1 eV.", "The formation energy is relative to hcp Sc (ferromagnetic in r²SCAN, unlike the real metal; the moments lower that metal by about 40 meV per Sc atom), antiferromagnetic δ-Mn (lower in r²SCAN than its usual form) and hcp Zn.", "Our list of phases has no other structure of this formula, so none was compared.", "r²SCAN can give a metal moments that are too large, or that the real one lacks, and can choose the wrong order."], "structure": {"cell": {"a": 5.237, "c": 8.502}, "sites": [["Sc", "4f", "1/3", "2/3", 0.0617], ["Mn", "2a", 0, 0, 0], ["Zn", "6h", 0.8307, 0.6614, 0.25]], "relaxed_in": "r²SCAN", "before_relaxation": {"source": "a calculated one from the Alexandria database", "space_group": "P6_3/mmc", "cell": {"a": 5.234, "c": 8.514}, "sites": [["Sc", "4f", "1/3", "2/3", 0.0583], ["Mn", "2a", 0, 0, 0], ["Zn", "6h", 0.8318, 0.6636, 0.25]]}}, "values": {"formation_energy_eV_per_atom": -0.343, "energy_above_hull_meV_per_atom": 6, "cohesive_energy_eV_per_atom": 2.96, "band_gap_eV": 0.0, "states_at_fermi_level_per_eV_per_atom": 0.67, "unenhanced_sommerfeld_coefficient_mJ_per_K2_per_mol_of_atoms": 1.57, "density_g_per_cm3": 5.61, "volume_Å3_per_atom": 16.83, "magnetic_order": "ferromagnetic", "kind_of_order_is_decided_in_this_method": true, "net_moment_μB_per_formula_unit": 2.88, "dimensions_of_bonding": 3, "is_polar": false, "nearest_neighbours_Å": {"Zn–Zn": 2.58, "Mn–Zn": 2.62, "Sc–Zn": 3.04}, "neighbours": {"Sc": "9 Zn (3 at 3.04 and 6 at 3.07 Å), 3 Mn at 3.07 Å and 4 Sc at 3.20 Å", "Mn": "6 Zn at 2.62 Å and 6 Sc at 3.07 Å [icosahedron]", "Zn": "4 Zn (2 at 2.58 and 2 at 2.66 Å), 2 Mn at 2.62 Å and 6 Sc (2 at 3.04 and 4 at 3.07 Å) [icosahedron]"}, "lowest_mixture_of_other_formulas": [{"formula": "ScZn2", "space_group": "P6/mmm", "share_of_atoms": 0.5, "formation_energy_eV_per_atom": -0.407, "structure_is_by_analogy": true}, {"formula": "ScMnZn", "space_group": "P4_122", "share_of_atoms": 0.5, "formation_energy_eV_per_atom": -0.291, "structure_is_from": "our own calculations"}], "energy_above_that_mixture_meV_per_atom": 6}, "run_times": {"relaxation_and_ground_state": ["The learned potential PET-OMat, first guess at the structure, which DFT may not use (12 atoms): 9 s on 4 vCPUs (Intel Xeon).", "r²SCAN single point (12 atoms, 75 k-points, spin-polarised): 17 s on 4 vCPUs (AMD EPYC).", "r²SCAN relaxation, 3 runs (spin-polarised): from 14 s (12 atoms, 245 k-points, 4 steps) to 67 s (48 atoms, 48 k-points, 4 steps) on 16 vCPUs (AMD EPYC), summing to 1.8 min.", "r²SCAN single point, 11 runs (spin-polarised): from 8 s (12 atoms, 320 k-points, light settings) to 3.2 min (48 atoms, 216 k-points) on 16 vCPUs (AMD EPYC), summing to 6.5 min.", "r²SCAN single point, 2 runs (12 atoms, spin-polarised, light settings): 19 s (320 k-points) and 21 s (384 k-points) on 4 vCPUs (AMD EPYC).", "r²SCAN single point with band energies (12 atoms, 864 k-points, bands at 125 k-points, spin-polarised): 25 s on 16 vCPUs (Intel Xeon).", "Together these used 2.4 vCPU-hours."]}}